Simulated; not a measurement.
{"formula": "EuGe", "space_group": "Cmcm", "property": "orbital make-up of the electronic states", "method": {"name": "r²SCAN, with Löwdin's projections of the states", "program": "our DFT code", "known_error": "In our tests on 61 crystals, our DFT code and VASP agreed within 0.05 eV on a centre and 1 point on a share nine times in ten, but another choice of orbitals often changes a share by 10 to 60% of itself, and typically moves a centre by 0.1 eV, or by 0.3 for an early metal's d and 0.7 for a metal's p."}, "notes": ["Our DFT code projects the states on free atoms' orbitals, made orthogonal by Löwdin's method, and our own script averages over energy, so counts and shares are approximate.", "A shell's centre is the mean energy of the middle 80% of its filled states, over all its element's atoms, and its marks are the means around their 10% and 90% points. Its count includes its share of the bonds, so a formally empty shell has one too.", "Energies are from the Fermi level, and states are counted down to −12 eV, or −17 for Eu 5d, Ge 4s and Ge 4p. A shell may have gaps between its marks, so its centre is a mean and needn't be a level. Weight in a distant band can pull a mark far out, and the centre too.", "Densities of states are of both spins, and are converged to about 5%, except beside narrow peaks and in dips. Those at the Fermi level are averaged over about 0.1 eV, so beside a steep edge they take in its tail.", "The rest of the states lies in shells that aren't named, such as most elements' outer s, or in no orbital, as between the atoms. Most metals' empty p shells aren't projected on, so their neighbours' counts and shares take in part of that weight.", "The d shell of Eu is wide enough to take in part of the neighbours' states, so its weight in the filled states and at the Fermi level can be too high.", "These states are calculated without spin–orbit coupling, which would split Eu 4f.", "The remaining notes are on the crystal's structure and ground state.", "r²SCAN puts Eu's filled 4f levels too high, which narrows the gap of a compound of divalent Eu or closes it, and its volume can be 5% too small.", "r²SCAN can choose the wrong magnetic order in a metal."], "values": {"filled_shells": {"Eu 5d": {"electrons_per_atom": 1.6, "centre_eV": -2.43, "lower_mark_eV": -8.4, "upper_mark_eV": -0.3}, "Eu 4f": {"electrons_per_atom": 6.8, "centre_eV": -0.33, "lower_mark_eV": -0.5, "upper_mark_eV": -0.2}, "Ge 4s": {"electrons_per_atom": 1.3, "centre_eV": -8.29, "lower_mark_eV": -10.3, "upper_mark_eV": -5.3}, "Ge 4p": {"electrons_per_atom": 2.8, "centre_eV": -2.27, "lower_mark_eV": -5.5, "upper_mark_eV": -0.9}}, "states_at_the_fermi_level_per_eV_per_atom": 0.76, "mean_states_per_eV_per_atom_in_ranges_from_the_fermi_level": {"−1.5 to 0 eV": 2.75, "−0.3 to 0 eV": 4.9, "0 to 0.3 eV": 0.49, "0 to 1.5 eV": 0.52}, "shares_at_the_fermi_level_percent": {"Eu 4f": 59, "Eu 5d": 28, "Ge 4p": 11, "the rest": 2}, "states_at_the_fermi_level_per_eV_per_atom_of_its_element": {"Eu 5d": 0.43, "Eu 4f": 0.89, "Ge 4s": 0.006, "Ge 4p": 0.17}}, "structure": {"cell": {"a": 4.619, "b": 11.157, "c": 4.059}, "sites": [["Eu", "4c", 0, 0.1396, 0.25], ["Ge", "4c", 0, 0.4275, 0.25]], "relaxed_in": "r²SCAN", "starting_structure": "a calculated one from the Materials Project"}, "ground_state": {"method": "r²SCAN", "program": "our DFT code", "energy_above_hull_meV_per_atom": 0, "magnetic_order": "ferromagnetic"}, "notes_on_the_results": {"notes": ["Within 1.5 eV of the Fermi level the density of states, per eV and atom and averaged over about 0.1 eV, is highest (11.03) at −0.35 eV. It stays above half of that from −0.47 to −0.18 eV. Within 1.5 eV of the Fermi level it is lowest (0.37) at +0.50 eV."]}, "run_times": {"this_property": ["Our DFT code, r²SCAN single point with density of states (4 atoms, 576 k-points, 3,600-point k-mesh for the density of states, spin-polarised): 38 s on 16 vCPUs (AMD EPYC)."]}}